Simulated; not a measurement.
{"material": "amorphous As₁₁Sb₁₀Se₇₉", "family": "infrared chalcogenide glasses", "design": {"base": "Se", "second": "Sb", "second_percent": 10, "third": "As", "third_percent": 11, "fourth": null, "fourth_percent": 0}, "nominal_atomic_percent": {"As": 11.0, "Sb": 10.0, "Se": 79.0}, "method": "One cell of this glass. A learned potential (a NEP) made a melt of about 100 atoms at 1400 K. The DFT code then cooled it on r²SCAN+rVV10's own forces, from 1200 to 300 K at 14 K/ps under 0.3 GPa, at Γ, with large-core PAW datasets, a cutoff of 300 eV, a smearing of 0.15 eV, steps of 10 fs and a loose convergence of the electrons. It then relaxed the atoms and the volume at 0 K, with its usual datasets. One cell's values scatter about the glass's. The load was chosen to bring six trial glasses near their measured densities when a learned potential cooled them. So fast a quench leaves more disorder than a real glass has, and the composition may really crystallise or unmix. The DFT code calculated the cells in r²SCAN+rVV10 at Γ, without spin. A cell counts as relaxed if no force is over 0.15 eV/Å. A learned potential proposes how the ions follow a strain or a field, and directions in which it slides are pinned. That can leave one cell's modulus a fifth too high. The moduli are Voigt's averages, an upper bound. Neighbours are counted within 0.4 Å of the sum of their covalent radii but not across four-membered rings, and their means are over the atoms. The mean bond length averages each kind of bond's median. The formation energy is from the elements' crystals, in the same build and at the same cutoff but on their own k-meshes, with no correction. The electrons' responses are plain r²SCAN's. ε∞ and the Born charges are by perturbation theory, on a shifted 2×2×2 mesh. The spectrum is the DFT code's, of independent electrons on a 2×2×2 mesh, with the empty bands raised by HSE06's shift. Tauc's line is fitted where α is 100,000 to 400,000 per cm. The index is at 1550 nm, from that spectrum alone. The index leaves out the defects' absorption, below the Tauc gap or under 0.25 eV in r²SCAN. From that cut up to the foot of the range of Tauc's fit, or to 0.2 eV above the cut if that is higher, ε₂ is capped by a curve of Tauc's form, (1 − cut/E)², which is scaled to meet the spectrum there, so that ε₂ falls to zero with no step. That shape is a choice. The cut, and the share of ε₂ that the cap keeps, are the whole glass's. A nearly gapless cell's index can be a fifth from the others'.", "check_against_measurements": "None of these values has been checked against measurements.", "atoms_in_the_cell": {"As": 12, "Sb": 10, "Se": 81}, "density_g_per_cm3": 4.57, "youngs_modulus_gpa": null, "mean_coordination": 2.214, "mean_bond_length_angstrom": 2.446, "formation_energy_ev_per_atom": -0.022, "static_dielectric_constant": 10.294, "refractive_index": 2.764, "tauc_gap_ev": 1.651, "bulk_modulus_gpa": null, "shear_modulus_gpa": null, "electronic_dielectric_constant": 7.887, "hse06_gap_between_levels_at_gamma_ev": 1.827, "failures": [], "structure_relaxed_by_dft": {"cubic_cell_side_angstrom": 14.571, "positions_angstrom": {"As": [[1.717, 9.216, 7.322], [5.127, 14.558, 9.048], [2.966, 14.241, 13.353], [11.691, 13.015, 8.659], [8.283, 2.024, 11.571], [13.466, 0.089, 13.534], [9.463, 4.548, 14.154], [12.617, 6.264, 6.519], [7.663, 13.628, 6.279], [4.363, 5.253, 4.021], [14.494, 14.524, 7.011], [8.65, 4.817, 7.084]], "Sb": [[5.584, 11.173, 0.855], [1.034, 12.177, 9.657], [2.723, 2.32, 1.332], [5.369, 8.286, 5.393], [12.064, 2.882, 6.332], [4.054, 5.927, 0.655], [9.271, 10.283, 6.781], [5.451, 3.071, 6.515], [0.354, 7.542, 0.389], [3.527, 11.3, 4.748]], "Se": [[14.158, 7.187, 12.457], [7.591, 5.846, 13.365], [7.382, 7.088, 0.787], [2.76, 1.093, 11.384], [1.989, 4.801, 1.84], [13.921, 4.636, 9.666], [10.19, 3.255, 8.105], [11.719, 12.593, 0.843], [12.201, 2.793, 1.16], [7.085, 8.901, 3.556], [13.078, 12.596, 6.72], [10.267, 14.469, 0.339], [8.008, 8.396, 8.091], [3.863, 12.227, 12.227], [3.078, 4.138, 9.848], [12.255, 13.017, 3.046], [2.378, 5.647, 11.379], [3.175, 1.575, 3.84], [2.586, 12.794, 2.868], [5.175, 2.831, 0.652], [8.714, 4.261, 10.854], [10.711, 10.795, 8.91], [10.457, 1.036, 11.228], [13.863, 9.903, 0.634], [11.702, 5.994, 2.469], [13.358, 4.656, 3.484], [10.811, 1.255, 4.652], [4.236, 4.056, 13.39], [2.792, 7.916, 14.101], [5.709, 8.866, 12.046], [3.752, 1.542, 7.762], [6.554, 6.031, 4.874], [13.218, 12.846, 10.595], [10.711, 4.577, 12.106], [12.763, 9.297, 4.177], [1.33, 2.513, 4.943], [6.683, 4.338, 8.458], [0.828, 13.272, 13.916], [1.99, 10.937, 11.748], [13.835, 6.717, 8.554], [14.226, 0.819, 4.756], [7.307, 0.595, 8.131], [9.047, 10.402, 14.391], [3.427, 4.71, 6.175], [13.139, 4.544, 14.236], [0.005, 9.974, 8.862], [1.014, 3.384, 8.705], [3.4, 12.676, 6.968], [14.152, 1.827, 11.932], [14.472, 6.089, 5.005], [1.149, 10.408, 5.323], [5.137, 1.155, 11.208], [4.474, 7.294, 8.948], [9.413, 8.263, 0.706], [8.699, 2.267, 4.69], [10.666, 9.834, 3.347], [10.391, 12.062, 4.128], [7.036, 10.658, 11.295], [8.415, 2.394, 13.955], [6.911, 11.203, 3.093], [6.144, 7.046, 10.689], [5.773, 14.292, 4.882], [8.652, 3.804, 2.915], [3.67, 10.575, 8.021], [13.128, 10.431, 13.004], [0.436, 3.44, 13.398], [8.652, 13.481, 13.587], [12.936, 1.327, 8.244], [12.344, 8.712, 6.41], [9.647, 13.411, 11.387], [9.728, 5.77, 3.704], [3.389, 7.441, 3.839], [13.872, 1.199, 1.083], [2.663, 7.81, 10.234], [5.572, 13.798, 1.055], [9.568, 6.651, 8.39], [6.98, 11.546, 7.227], [6.95, 0.009, 2.801], [9.192, 10.144, 12.039], [3.041, 10.869, 1.567], [12.147, 8.381, 12.488]]}}, "notes_on_the_results": {"why_null": "Values of youngs_modulus_gpa, bulk_modulus_gpa and shear_modulus_gpa that aren't known to be sound are left out."}, "run_times": ["melt and quench on a learned NEP in LAMMPS, and an anneal on PET-MAD-S 1.6, of which only 4 hot melts are used here, 6 runs (97 to 103 atoms): 738 to 818 s each on 4 vCPUs (Intel Xeon).", "r²SCAN+rVV10 dynamics in the DFT code, for one of a quench's four stages, 16 runs (97 to 103 atoms): 183 to 338 s each on one H100.", "r²SCAN+rVV10 relaxation, 4 runs (97 to 103 atoms): 164 to 441 s each on 8 vCPUs (AMD EPYC, Intel Xeon).", "r²SCAN optical spectrum and HSE06 levels in the DFT code, 4 runs (97 to 103 atoms): 192 to 258 s each on 16 vCPUs (AMD EPYC).", "r²SCAN+rVV10 elastic constants in the DFT code, with the ions' moves proposed by the learned potential PET-MAD-S 1.6, 4 runs (97 to 103 atoms): 162 to 627 s each on 16 vCPUs (AMD EPYC, Intel Xeon).", "r²SCAN response to a field in the DFT code, 4 runs (97 to 103 atoms): 21 to 25 s each on one H100.", "r²SCAN+rVV10 force constants in the DFT code, along moves proposed by the learned potential PET-MAD-S 1.6, 4 runs (97 to 103 atoms): 165 to 867 s each on 16 vCPUs (AMD EPYC, Intel Xeon)."]}